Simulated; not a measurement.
{"formula": "CaNi2Pd", "space_group": "R-3m", "property": "orbital make-up of the electronic states", "method": {"name": "r²SCAN, with Löwdin's projections of the states", "program": "our DFT code", "known_error": "In our tests on 61 crystals, our DFT code and VASP agreed within 0.05 eV on a centre and 1 point on a share nine times in ten, but another choice of orbitals often changes a share by 10 to 60% of itself, and typically moves a centre by 0.1 eV, or by 0.3 for an early metal's d and 0.7 for a metal's p."}, "notes": ["Our DFT code projects the states on free atoms' orbitals, made orthogonal by Löwdin's method, and our own script averages over energy, so counts and shares are approximate.", "A shell's centre is the mean energy of the middle 80% of its filled states, over all its element's atoms, and its marks are the means around their 10% and 90% points. Its count includes its share of the bonds, so a formally empty shell has one too.", "Energies are from the Fermi level, and states are counted down to −12 eV. A shell may have gaps between its marks, so its centre is a mean and needn't be a level. Weight in a distant band can pull a mark far out, and the centre too.", "Densities of states are of both spins, and are converged to about 5%, except beside narrow peaks and in dips. Those at the Fermi level are averaged over about 0.1 eV, so beside a steep edge they take in its tail.", "The rest of the states lies in shells that aren't named, such as most elements' outer s, or in no orbital, as between the atoms. Most metals' empty p shells aren't projected on, so their neighbours' counts and shares take in part of that weight.", "The empty d shell of Ca is projected on for the shares, and not for the counts.", "The d shell of Ca is wide enough to take in part of the neighbours' states, so its weight at the Fermi level can be too high.", "The remaining notes are on the crystal's structure and ground state.", "r²SCAN can give a metal moments that are too large, or that the real one lacks, and can choose the wrong order."], "caution": "The crystal's structure or ground state is in some doubt; see the notes after the results.", "values": {"filled_shells": {"Ni 3d": {"electrons_per_atom": 8.9, "centre_eV": -1.67, "lower_mark_eV": -3.3, "upper_mark_eV": -0.6}, "Pd 4d": {"electrons_per_atom": 9.5, "centre_eV": -3.19, "lower_mark_eV": -4.4, "upper_mark_eV": -1.1}}, "states_at_the_fermi_level_per_eV_per_atom": 0.62, "mean_states_per_eV_per_atom_in_ranges_from_the_fermi_level": {"−1.5 to 0 eV": 1.83, "−0.3 to 0 eV": 0.68, "0 to 0.3 eV": 0.58, "0 to 1.5 eV": 0.48}, "shares_at_the_fermi_level_percent": {"Ni 3d": 70, "Pd 4d": 8, "Ca 3d": 6, "the rest": 16}, "states_at_the_fermi_level_per_eV_per_atom_of_its_element": {"Ca 3d": 0.14, "Ni 3d": 0.87, "Pd 4d": 0.2}}, "structure": {"cell": {"a": 5.02, "c": 25.69}, "sites": [["Ca", "3a", 0, 0, 0], ["Ca", "6c", 0, 0, 0.1388], ["Ni", "18h", 0.1656, 0.8344, 0.251], ["Pd", "3b", 0, 0, 0.5], ["Pd", "6c", 0, 0, 0.3325]], "relaxed_in": "r²SCAN", "starting_structure": "a calculated one from the Open Quantum Materials Database"}, "ground_state": {"method": "r²SCAN", "program": "our DFT code", "energy_above_hull_meV_per_atom": 67, "magnetic_order": "ferromagnetic", "kind_of_order_is_decided_in_this_method": false}, "notes_on_the_results": {"notes": ["Within 1.5 eV of the Fermi level the density of states, per eV and atom and averaged over about 0.1 eV, is highest (3.19) at −1.20 eV. It stays above half of that from −2.18 to −0.58 eV, which reaches beyond those 1.5 eV. Within 1.5 eV of the Fermi level it is lowest (0.32) at +1.00 eV.", "The remaining notes are on the crystal's structure and ground state.", "The magnetic order is undecided, since the lowest states are too close to rank with confidence."]}, "run_times": {"this_property": ["Our DFT code, r²SCAN single point with density of states, 2 runs (12 atoms, 8×8×8 k-mesh, 15×15×15 k-mesh for the density of states, spin-polarised): 58 to 59 s each on 16 vCPUs (AMD EPYC).", "Of these, the runs added for the analysis of the shells (methods run: r²SCAN) used 15 vCPU-minutes.", "Of these, the runs added for the analysis of the Fermi level (methods run: r²SCAN) used 16 vCPU-minutes.", "A calculation may also rest on runs that weren't added for it."]}}